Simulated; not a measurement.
{"formula": "Na2Ce(CO3)(PO4)", "space_group": "P2_1/m", "property": "magnetic ordering temperature, exchange couplings and magnons", "method": {"name": "r²SCAN+U (U = 1 eV on Ce) fit to collinear orders' energies, with a classical Monte Carlo", "program": "The DFT code and UppASD 6.0.2", "known_error": "Our tests had too few crystals with such spins to give its error."}, "notes": ["These values belong to the calculated collinear order, which may well not be the real one, and another order would have others.", "The couplings are from the energies of collinear orders, with the relaxed crystal held. 16 runs were made, in cells of up to 48 atoms. The k-meshes have 16 to 36 points.", "The Curie–Weiss temperature is much rougher than an ordering temperature, and can have the wrong sign where couplings compete.", "With the same couplings, quantum spins S would have mean-field and Curie–Weiss temperatures (S + 1)/S times as large as these classical ones.", "With a U the couplings and magnons may still be too strong. Classical spins order too low, which can hide that in the temperature.", "The remaining notes are on the crystal's structure and ground state.", "In our tests on UO₂, CeO₂ and CeF₃, the gap in r²SCAN+U was about 1 to 3 eV too narrow (against the measured gaps in Chen and Kaltsoyannis, J. Phys. Chem. C 126, 11426, 2022; Lukens et al., Chemical Science, 2023; and Itoh et al., Journal of Luminescence, 2009).", "r²SCAN+U can choose the wrong magnetic order, or give one to a crystal that really has none."], "caution": "Some of these results are doubtful; see the notes after them.", "values": {"curie_temperature_K": null}, "structure": {"cell": {"a": 5.188, "b": 7.07, "c": 9.396, "beta": 89.35}, "sites": [["Na", "4f", 0.257, 0.0079, 0.1974], ["Ce", "2e", 0.2103, 0.25, 0.5979], ["C", "2e", 0.2337, 0.25, 0.904], ["P", "2e", 0.7175, 0.25, 0.4031], ["O", "2e", 0.0139, 0.25, 0.839], ["O", "2e", 0.2522, 0.25, 0.0368], ["O", "2e", 0.4349, 0.25, 0.3564], ["O", "2e", 0.4372, 0.25, 0.82], ["O", "2e", 0.7113, 0.25, 0.5694], ["O", "4f", 0.1315, 0.5742, 0.6458]], "relaxed_in": "r²SCAN+U (U = 1 eV on Ce)", "starting_structure": "a calculated one from the Materials Project"}, "ground_state": {"method": "r²SCAN+U", "program": "dft", "energy_above_hull_meV_per_atom": 56, "magnetic_order": "ferromagnetic", "kind_of_order_is_decided_in_this_method": false}, "notes_on_the_results": {"notes": ["Because of the f moments of Ce, none of the figures below is given as a value.", "They are fitted to E = −Σ J e·e over pairs of unit vectors, so a positive J favours parallel spins. There are 7 couplings, out to 8.9 Å, which take in those of longer bonds. Of the couplings, 3 are too small to tell from none, and taken as none. The fit has no separate term for one bond within that reach, at 8.40 Å, so its coupling is either missing or taken in by others. The fit misses the energies by 0.00 meV per spin, where those energies span 0.07 meV per spin. The spins are Ce 1.0 μB, by the orders' net moments. Spin–orbit coupling is left out, and the functional describes the f moments of Ce badly, so what follows may be far from the truth. One of the orders lies 0.07 meV per spin below the calculated order.", "The chief couplings in meV, each with the first atom's number of such neighbours: Ce–Ce +0.01 (2 at 4.55 Å), −0.01 (2 at 4.98 Å), −0.02 (2 at 5.19 Å), −0.01 (2 at 7.07 Å).", "All of one atom's couplings add up to: Ce −0.07 meV.", "Cooled in UppASD, the model ends in a spiral or canted state, 0.07 meV per spin below this order. In that state the Ce–Ce pairs at 5.19 Å that are parallel in this order have a mean cosine of −1.00, and the Ce–Ce pairs at 7.07 Å that are parallel in this order have a mean cosine of −0.60.", "In a classical Monte Carlo (UppASD) the cooled state orders at 0.12 K, against 0.30 K in mean field. That state isn't the collinear order that was calculated. In one direction its order has next to no stiffness, since its layers or chains are hardly coupled or since couplings cancel, and a lone layer or chain of such spins never quite orders. So the Monte Carlo's figure is only an estimate: the temperature at which the order spreads across the finite sample that was simulated, or across one of its layers. Whether and where the real crystal orders would depend on its anisotropy and on quantum fluctuations, which are left out. The Curie–Weiss temperature is −0.25 K for these classical spins.", "The remaining notes are on the crystal's structure and ground state.", "The magnetic order is undecided, since the lowest states are too close to rank with confidence."]}, "run_times": {"this_property": ["r²SCAN+U single point, 16 runs (spin-polarised): from 23 s (24 atoms, 36 k-points) to 2.5 min (48 atoms, 16 k-points) on 16 vCPUs (Intel Xeon), summing to 17 min.", "UppASD, classical Heisenberg Monte Carlo temperature scan with the model's ground state (2 spins and 8 couplings per cell, supercells of some thousands of spins): 69 s on 16 vCPUs (AMD EPYC).", "Together these used 4.9 vCPU-hours."]}}